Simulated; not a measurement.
{"formula": "Au2GaAl", "space_group": "P2_1/c", "property": "plasma frequency and Fermi velocity", "method": {"name": "r²SCAN", "program": "The DFT code and BoltzTraP2 26.3.1", "known_error": "In our tests on 28 metals, its plasma frequencies missed the measured ones by 13% in the median and were mostly too high, most of all in the magnets Fe and FeSn, at 1.7 and 2.6 times the measured."}, "notes": ["BoltzTraP2 interpolated the bands from 4010 irreducible k-points. The sums over the Fermi surface are at 300 K, without spin–orbit coupling. The plasma frequency is Drude's, unscreened. All electrons are taken to have one mean free path λ, which isn't calculated. Correlations that make electrons heavier are left out."], "structure": {"cell": {"a": 7.601, "b": 6.697, "c": 6.092, "beta": 104.62}, "sites": [["Au", "4e", 0.1112, 0.1984, 0.0214], ["Au", "4e", 0.3164, 0.6874, 0.6091], ["Ga", "4e", 0.359, 0.0533, 0.7826], ["Al", "4e", 0.1171, 0.5521, 0.8544]], "relaxed_in": "r²SCAN", "starting_structure": "a calculated one from the Alexandria database"}, "values": {"plasma_frequency_eV": 5.03, "rms_fermi_velocity_1e5_m_per_s": 7.68, "resistivity_times_mean_free_path_1e-16_ohm_m2": 15.9, "lowest_plasma_frequency_eV": 4.48, "highest_plasma_frequency_eV": 5.77, "resistivity_times_mean_free_path_along_best_axis_1e-16_ohm_m2": 12.8, "resistivity_times_mean_free_path_along_worst_axis_1e-16_ohm_m2": 19.9}, "ground_state": {"method": "r²SCAN", "program": "dft", "energy_above_hull_meV_per_atom": 60, "magnetic_order": "none"}, "notes_on_the_results": {"notes": ["The plasma frequency is 5.77 eV at 11° from c, 4.76 at 11° from the normal to the bc plane and 4.48 along b, with a root mean square of 5.03. On their own k-mesh, these sums have 0.31 states per eV and atom at the Fermi level.", "The resistivity times λ is 12.8 × 10⁻¹⁶ Ω m² at 9° from c, 16.5 at 9° from the normal to the bc plane and 19.9 along b, with a harmonic mean of 15.9."]}, "run_times": {"this_property": ["r²SCAN single point with band energies, 13 runs (16 atoms, 150 k-points): from 10 s (bands at 78 k-points) to 2.2 min (bands at 1,003 k-points) on 16 vCPUs, summing to 12 min.", "BoltzTraP2, band interpolation and Boltzmann transport, 4 runs (16 atoms, 8 bands): from 5 s (78 irreducible k-points) to 13 s (1,410 irreducible k-points) on 4 vCPUs (Intel Xeon), summing to 32 s.", "BoltzTraP2, band interpolation and Boltzmann transport (16 atoms, 8 bands, 4,010 irreducible k-points): 36 s on 32 vCPUs (AMD EPYC).", "Together these used 3.5 vCPU-hours."]}}